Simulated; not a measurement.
{"formula": "Ba2S3", "space_group": "I4_1md", "property": "band gap", "method": {"name": "HSE06, without phonons or spin–orbit coupling, but for the values that name the coupling", "program": "dft", "known_error": "In our tests on 150 semiconductors to which it gave 1 to 4 eV, HSE06 missed the measured gap by 0.3 eV on average, and was up to about 1 eV too narrow in ionic ones."}, "notes": ["HSE06's band edges were sought on its k-mesh, at points where the ground state's bands lie at or near their edges, and where its own levels pointed to a narrower gap. So a place that symmetry doesn't fix is usually taken from those bands, and is only rough.", "Coordinates of k are in the reciprocal axes of the conventional cell."], "structure": {"cell": {"a": 5.949, "c": 16.091}, "sites": [["Ba", "4a", 0, 0, 0], ["Ba", "4a", 0, 0, 0.4003], ["S", "4a", 0, 0, 0.1978], ["S", "8b", 0, 0.3226, 0.8376]], "relaxed_in": "r²SCAN+rVV10", "starting_structure": "a calculated one from the Materials Project"}, "values": {"band_gap_eV": 2.57, "gap_type": "direct", "valence_top_at": "near k = (0.5, 0, 0)", "conduction_bottom_at": "near k = (0.5, 0, 0)", "least_direct_gap_eV": 2.57, "band_gap_with_spin_orbit_eV": 2.57}, "ground_state": {"method": "r²SCAN+rVV10", "program": "dft", "energy_above_hull_meV_per_atom": 40, "band_gap_eV": 1.8, "magnetic_order": "none"}, "notes_on_the_results": {"notes": ["Spin–orbit coupling doesn't change the gap in r²SCAN on this structure, and so is taken not to change HSE06's."]}, "run_times": {"this_property": ["HSE06 single point with band energies (10 atoms, 32 k-points, bands at 3 k-points): 54 s on 16 vCPUs (AMD EPYC).", "r²SCAN single point, 2 runs (10 atoms): 5 s (32 k-points) and 17 s (147 k-points) on 4 vCPUs.", "r²SCAN single point with band energies, 3 runs (10 atoms, 32 k-points): from 8 s (bands at 10 k-points) to 19 s (bands at 40 k-points) on 4 vCPUs (AMD EPYC), summing to 40 s.", "r²SCAN+SOC single point with band energies (10 atoms, 32 k-points, with a search for the band edges): 80 s on 16 vCPUs (AMD EPYC).", "Together these used 40 vCPU-minutes.", "Of these, the runs added for a study of the band edges with spin–orbit coupling used 25 vCPU-minutes."]}}